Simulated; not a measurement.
{"formula": "Zn4TeSe3", "space_group": "P-43m", "property": "point defect", "of": {"defect": "N on Te's site"}, "method": {"name": "HSE06 supercell at one k-point, with the atoms relaxed from where r²SCAN+rVV10 left them after a search in PBEsol, and corrected for its size, with r²SCAN+rVV10's changes of energy in a larger supercell of 96 atoms", "program": "VASP 6.6.1, with our DFT code for the band gap and the permittivities, and pydefect 0.10.1 for the correction", "known_error": "Only two deep acceptors' levels were checked, which were 0.06 and 0.13 eV deeper than measured; those tests had no larger supercell and no relaxation in the hybrid."}, "notes": ["Charges from +1 to −1 were calculated, in a supercell of 48 atoms whose images lie 10.0 Å apart. There, at one mean-value k-point, away from Γ, VASP relaxed ten defect structures with PBEsol, and then, with r²SCAN+rVV10, the best at each charge that the defect held. A relaxation stops, often at its first step in the second functional, once it is predicted to gain under 4 meV more in the first or 8 meV in the second, and that gain is counted. One that runs out of steps may have up to 50 meV left. The size correction (after Kumagai and Oba) uses a static permittivity of 9.7.", "Only the nearest neighbours are listed, so longer bonds may be left out.", "A shallow level's depth isn't the hybrid's own, since the model takes its mass and permittivity from the study in r²SCAN.", "The remaining notes are on the crystal's structure and ground state.", "The gap in r²SCAN+rVV10 is typically 20 to 30% too narrow, by our tests.", "With spin–orbit coupling a gap in r²SCAN+rVV10 is usually too narrow, so it needn't be nearer the real one than the gap without."], "values": {"host_band_gap_eV": 2.13, "stable_charges": [0, -1], "transition_levels": [{"charges": "0/-1", "above_valence_band_eV": 0.1, "below_conduction_band_eV": 2.03, "kind": "shallow acceptor"}]}, "structure": {"cell": {"a": 5.754}, "sites": [["Zn", "4e", 0.2591, 0.2591, 0.2591], ["Te", "1a", 0, 0, 0], ["Se", "3c", 0, 0.5, 0.5]], "relaxed_in": "r²SCAN+rVV10", "starting_structure": "an ordered model of a disordered alloy, made by putting other elements into a structure from the Materials Project or the Crystallography Open Database and relaxing it with the learned potential PET-OMat"}, "ground_state": {"method": "r²SCAN+rVV10", "program": "our DFT code", "energy_above_hull_meV_per_atom": 20, "magnetic_order": "none"}, "notes_on_the_results": {"notes": ["VASP then relaxed the perfect cell and four of the defect's structures in HSE06, on the same lattice but without dispersion forces. The perfect cell's atoms hardly moved. The valence-band top is the perfect cell's highest level, moved by r²SCAN's step from its k-point to the true top, and the gap of 2.1 eV is HSE06's by our DFT code. These values leave out spin–orbit coupling, which narrows the ground state's gap by 0.17 eV.", "With r²SCAN+rVV10, VASP also relaxed the states that are stable or nearly so in a larger supercell, of 96 atoms whose images lie 14.1 Å apart, and corrected them likewise. That changed their energies by −0.03 eV at −1. HSE06 wasn't run in that cell, and its energies at those charges are given the same changes.", "As the Fermi level rises through the gap, the defect's charge goes from 0 to −1. (0/−1) is shallow: no deeper state of its hole was found, and a hydrogen-like model with a calculated band mass of 0.68 free-electron masses binds it by roughly 0.098 eV. No positive state was found to be stable in the gap (though the crossing (+1/−1) lies only 0.36 eV inside the valence band).", "Counting from the valence-band top, the study from r²SCAN+rVV10's energies, in the same gap, has (0/−1) shallow, about 0.098 eV from the valence-band top by a hydrogen-like model.", "At a charge of −1, it has 4 Zn at 1.97 Å, where Te had 4 Zn at 2.58 Å.", "The defect's own relaxation in HSE06 gained 0.01 eV at +1, 0.03 eV at 0 and 0.00 eV at −1.", "These further numbers aren't settled. Another state at a charge of 0 isn't counted, since some of the charge is in a band. If it is counted, then by HSE06's own states, at +1, 0 and −1, (0/−1) lies 0.21 eV inside the valence band. The energy of so spread a hole depends on the cell. At its one k-point, the perfect crystal's highest filled level lies 0.50 eV below the valence-band top, and the hole gains up to 0.11 eV by exchange with itself."]}, "run_times": {"this_property": ["Our DFT code, r²SCAN single point, 2 runs (8 atoms): 8 s (54 k-points) and 8 s (256 k-points) on 4 vCPUs (AMD EPYC).", "Our DFT code, r²SCAN single point with band energies, 3 runs (8 atoms): from 7 s (54 k-points, bands at 3 k-points) to 10 s (54 k-points, bands at 36 k-points) on 4 vCPUs (AMD EPYC), summing to 25 s.", "Our DFT code, HSE06 single point (8 atoms, 54 k-points): 17 s on 16 vCPUs (AMD EPYC).", "Our DFT code, r²SCAN DFPT Γ-point phonons, permittivity and Born charges with their ground state (8 atoms, 5×5×5 k-mesh, 7×7×7 k-mesh for the density and further k-points of its own for the field's response): 40 s on 16 vCPUs (AMD EPYC).", "pydefect, finite-size charge corrections, 11 runs: 1 to 3 s each on 4 vCPUs, summing to 22 s.", "Its runs, timed or not, include those on the perfect crystal, and the semilocal search for the defect's structures."]}}